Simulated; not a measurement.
{"formula": "Sc3InN", "space_group": "Pm-3m", "property": "core-level shift in X-ray photoemission", "of": {"line": "Sc 2p", "reference": "scandium, in space group 194"}, "method": {"name": "r²SCAN without spin–orbit coupling, with a core electron lifted to the Fermi level on one atom in a supercell of 40 atoms, and the valence electrons relaxed (ΔSCF). Our own script subtracts the reference crystal's result", "program": "VASP 6.6.1", "known_error": "In our tests on 43 lines of metals it missed the measured shifts by 0.3 eV on average, and Pd's and Pt's in intermetallics were about 0.6 too high."}, "notes": ["A positive shift is a higher binding energy than the reference's. The initial-state part is from the level's depth in the ground state, and the screening part is positive where the hole is screened less well than in the reference. Satellites, vibrations and surfaces are left out.", "The level's depth is from the crystal's own cell, and the screening part from two runs of the supercell with the same settings, with the hole and without. There the hole's atom is a species of its own, and the others may have softer PAW files.", "The reference was calculated at its measured structure."], "values": {"binding_energy_from_the_fermi_level_eV": 398.64, "binding_energy_shift_eV": 0.34, "initial_state_part_eV": 0.22, "screening_part_eV": 0.12, "counted_from": "the Fermi level", "reference_counted_from": "the Fermi level"}, "structure": {"cell": {"a": 4.455}, "sites": [["Sc", "3c", 0, 0.5, 0.5], ["In", "1a", 0, 0, 0], ["N", "1b", 0.5, 0.5, 0.5]], "relaxed_in": "r²SCAN", "starting_structure": "a measured one from the Crystallography Open Database"}, "ground_state": {"method": "r²SCAN", "program": "our DFT code", "energy_above_hull_meV_per_atom": 0, "magnetic_order": "none"}, "run_times": {"this_property": ["VASP, r²SCAN ground state with its core levels, 2 runs: 26 s (2 atoms, 5,200 k-points) and 28 s (5 atoms, 11×11×11 k-mesh) on 16 vCPUs (AMD EPYC).", "VASP, r²SCAN ΔSCF core-level binding energy from a ground state and a core-hole run, 2 runs: 7.3 min (40 atoms, 32 k-points) and 11 min (36 atoms, 48 k-points) on 16 vCPUs (Intel Xeon).", "Together these used 5.1 vCPU-hours.", "Its runs, timed or not, include those on its reference."]}}